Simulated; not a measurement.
{"formula": "Ca3Ti2O7", "space_group": "I4/mmm", "property": "Seebeck coefficient against doping and temperature", "of": {"carriers": "holes"}, "method": {"name": "Boltzmann equation at a constant relaxation time, on r²SCAN's bands with spin–orbit coupling", "program": "The DFT code and BoltzTraP2 26.3.1", "known_error": "In our only tests with gaps over 1 eV in r²SCAN, on three oxides and TiCoSb, whose gaps reach 2.2 eV, it fell short of all 14 measured coefficients, typically by a third. Our checks add no k-points between the lines that a note describes, so a value can occasionally be off by several times what they show, above all where many bands cross near an edge, as in a supercell."}, "notes": ["Each mass is that of one parabolic band with as many holes and the same conductivity or Seebeck coefficient.", "The values without an axis are for grains of all orientations side by side.", "While one sign of carrier conducts, the coefficient depends on how the relaxation time changes with energy, and not on its length. The second set of values has scattering in proportion to the density of states, which in doped crystals missed measurements by more, nearly always falling short, and sometimes had the wrong sign.", "Doping only moves the Fermi level in the static crystal's bands, which is crude at 10²¹ per cm³. Phonon drag and polarons are left out, and whether the crystal can be so doped or so heated isn't calculated.", "The remaining notes are on the crystal's structure and ground state.", "The gap in r²SCAN is typically 20 to 30% too narrow, by our tests."], "caution": "Some of these results are doubtful; see the notes after them.", "values": {"net_doping_per_cm3": [1e+18, 1e+19, 1e+20, 1e+21], "seebeck_coefficient_microvolt_per_K": {"300 K": [612, 414, 222, 74], "600 K": [722, 524, 329, 162], "900 K": [796, 598, 401, 219]}, "seebeck_coefficient_with_scattering_by_density_of_states_microvolt_per_K": {"300 K": [558, 360, 169, 4], "600 K": [649, 451, 255, 84], "900 K": [719, 521, 324, 147]}, "seebeck_coefficient_by_axis_microvolt_per_K": {"a": {"300 K": [617, 419, 228, 93], "600 K": [744, 546, 351, 186], "900 K": [822, 624, 427, 243]}, "c": {"300 K": [607, 409, 216, 53], "600 K": [698, 500, 304, 131], "900 K": [760, 561, 364, 180]}}, "conductivity_over_relaxation_time_1e18_per_ohm_m_s": {"300 K": [0.018, 0.18, 1.7, 11], "600 K": [0.012, 0.12, 1.2, 9.5], "900 K": [0.0095, 0.095, 0.94, 8.4]}, "conductivity_over_relaxation_time_by_axis_1e18_per_ohm_m_s": {"a": {"300 K": [0.013, 0.13, 1.2, 9.1], "600 K": [0.0096, 0.096, 0.94, 8.2], "900 K": [0.0084, 0.084, 0.83, 7.9]}, "c": {"300 K": [0.028, 0.28, 2.7, 16], "600 K": [0.017, 0.17, 1.7, 12], "900 K": [0.012, 0.12, 1.2, 9.6]}}, "fermi_level_below_the_valence_band_top_eV": {"300 K": [-0.12, -0.06, 0.0, 0.11], "600 K": [-0.31, -0.19, -0.07, 0.07], "900 K": [-0.53, -0.35, -0.17, 0.02]}, "conductivity_mass_in_electron_masses": {"300 K": [1.6, 1.6, 1.6, 2.5], "600 K": [2.3, 2.3, 2.4, 3.0], "900 K": [3.0, 3.0, 3.0, 3.3]}, "seebeck_mass_in_electron_masses": {"300 K": [2.5, 2.5, 2.5, 2.6], "600 K": [2.9, 2.9, 3.0, 3.4], "900 K": [3.5, 3.5, 3.5, 3.8]}, "highest_power_factor_over_relaxation_time_1e10_W_per_m_K2_s": {"300 K": 9.3, "600 K": 25, "900 K": 41}, "doping_at_that_power_factor_per_cm3": {"300 K": 2e+20, "600 K": 1e+21, "900 K": 1e+21}, "seebeck_coefficient_at_that_power_factor_microvolt_per_K": {"300 K": 165, "600 K": 162, "900 K": 219}, "gap_of_these_bands_eV": 2.3}, "structure": {"cell": {"a": 3.842, "c": 19.48}, "sites": [["Ca", "2a", 0, 0, 0], ["Ca", "4e", 0, 0, 0.1851], ["Ti", "4e", 0, 0, 0.3993], ["O", "2b", 0, 0, 0.5], ["O", "4e", 0, 0, 0.3003], ["O", "8g", 0, 0.5, 0.0987]], "relaxed_in": "r²SCAN", "starting_structure": "a guess, made by putting other elements into another crystal's structure, and relaxing or resizing it with learned potentials"}, "ground_state": {"method": "r²SCAN", "program": "dft", "energy_above_hull_meV_per_atom": 47, "magnetic_order": "none"}, "notes_on_the_results": {"notes": ["The bands have a gap of 2.30 eV, against a gap of 2.30 eV without spin–orbit coupling.", "Within 0.3 eV of their top, the valence bands have maxima at the zone-boundary point k = (0.5, 0.5, 0) (2 valleys) and at the zone-boundary point k = (0.5, 0.5, 0.5) (2 valleys, 0.29 eV lower). Here k is in the reciprocal axes of the conventional cell. Valleys with a barrier of under 15 meV between them count as one. Where two bands cross, the interpolation can make the crossing look like a valley.", "The sums count the calculated bands' states within 1.2 eV of the band edges, with BoltzTraP2's limit on the Fermi function's argument (fd._FD_XMAX) set to 60. For the second set, our script finds the mean squared velocity at each energy in bins of 0.005 meV, on up to eight randomly shifted k-meshes.", "BoltzTraP2 interpolated the bands from 495 k-points that symmetry leaves distinct, and misses further points near the edges by about 1 meV. The crystal's lattice planes lie up to 9.7 Å apart, so each k-point near a band edge was put on a line of 16 across the zone, at right angles to those planes. As a check, the sums were repeated with lines of half as many, and with a Fourier series that is smoother from one line to the next, each time with other random shifts. That changes the given tables of Seebeck coefficients and conductivities by 3% or less, with a coefficient's size taken as at least 86 μV/K and at most 500.", "The highest power factor is sought among the dopings of 10¹⁷ to 10²¹ per cm³ that give the coefficient the carriers' own sign, and leave the Fermi level within 0.5 eV of the gap. At 600 and 900 K it is still rising at one of those limits.", "The remaining notes are on the crystal's structure and ground state.", "Another structure of this formula, one from the Materials Project in space group Cmc2_1, lies 36 meV per atom below the crystal."]}, "run_times": {"this_property": ["r²SCAN+SOC single point with band energies, 3 runs (12 atoms, 72 k-points): from 11 s (bands at 35 k-points) to 19 s (bands at 88 k-points) on 16 vCPUs (Intel Xeon), summing to 48 s.", "r²SCAN+SOC single point with band energies, 2 runs (12 atoms, 72 k-points, bands at 179 k-points): 2.0 to 5.1 min each on 4 vCPUs (Intel Xeon).", "BoltzTraP2, band interpolation and Boltzmann transport, 3 runs (12 atoms, 11 bands): from 14 s (267 irreducible k-points) to 23 s (495 irreducible k-points) on 4 vCPUs (AMD EPYC), summing to 60 s.", "BoltzTraP2, band interpolation and search for valleys (12 atoms, 11 bands, 143 irreducible k-points): 3 s on 4 vCPUs (AMD EPYC).", "Together these used 46 vCPU-minutes."]}}